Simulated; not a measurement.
{"series": "A radical breaks one of a surface atom's bonds (the surface: amorphous SiO₂ with 4.1 F per nm²; the site: 1; the bond: to *O (a back bond); the atom's end groups: F; the atom's bonds to the solid: 3; the atom that the radical attacks: the reacting one)", "what_changes": "the etchant", "about": "These values are gathered from the members' own records, and the series may have further members that aren't given here. A pair of members is compared in the methods that have both. The methods disagree on it if two put it in opposite orders, each by more than any stated margin, and it's otherwise too close to tell if one is within that margin. Signs are counted likewise. A percentage is null where the mean size is within the margin. Agreement between methods doesn't show that they're right.", "quantities": [{"quantity": "the barrier from the lowest earlier minimum on the surface to the saddle, in eV", "methods_and_checks": ["Plane-wave PAW DFT on slabs in the DFT code, with no zero-point terms. A learned potential proposed the structures, r²SCAN+rVV10 converged them, and any other method is a single point on those. For five abstractions of H from silanes and germane by H or Br atoms in the gas, whose measured activation energies are 0.03 to 0.22 eV, r²SCAN+rVV10 and HSE06-D3(BJ) gave no barrier, and CCSD(T) on r²SCAN+rVV10's paths was 67% too low, so all missed our mark. The highest step of one atom's removal didn't predict the measured activation energies of eight whole etches of Si and SiO₂, and missed our mark. Three of those, all by halogens or their atoms, had a stage for which no path to a stable product was found, and the other five were off by 0.8 eV on average (about 80%). RPBE has no dispersion term, so can put a state that dispersion binds, as it does a large adsorbed molecule, far too high. The methods' agreement is therefore also counted without it. A value “on a cluster” is a hybrid's on the slab, corrected to the named method on a cluster that is cut from it, and so isn't independent of that hybrid's."], "members": [{"member": "Cl", "note": "Its own record lists a doubt.", "r²SCAN+rVV10": 1.16, "CCSD(T) on a cluster": 1.6, "HSE06-D3(BJ)": 1.22, "rev-vdW-DF2": 1.02, "RPBE": 0.75, "ωB97M-V on a cluster": 1.37}, {"member": "F", "note": "Its own record lists a doubt. A search for the etchant's first reaction there has a record of its own. Its path was found by leading the etchant in along one line, and a free one may react elsewhere first.", "r²SCAN+rVV10": 0.23, "HSE06-D3(BJ)": 0.31, "rev-vdW-DF2": 0.18, "RPBE": 0.17, "ωB97M-V": 0.35}, {"member": "H", "note": "Its own record lists a doubt.", "r²SCAN+rVV10": 2.32, "CCSD(T) on a cluster": 2.98, "HSE06-D3(BJ)": 2.6, "rev-vdW-DF2": 1.93, "RPBE": 1.81, "ωB97M-V on a cluster": 2.72}], "agreement": {"margin": 0.03, "all methods but CCSD(T) on a cluster and RPBE and ωB97M-V on a cluster": {"on_each_member's_sign": {"agree": 3, "disagree": 0}, "on_each_pair's_order": {"agree": 3, "disagree": 0}}, "all methods": {"on_each_member's_sign": {"agree": 3, "disagree": 0}, "on_each_pair's_order": {"agree": 3, "disagree": 0}}, "HSE06-D3(BJ) against r²SCAN+rVV10": {"on_each_member's_sign": {"agree": 3, "disagree": 0}, "on_each_pair's_order": {"agree": 3, "disagree": 0}, "mean_difference": 0.14, "mean_absolute_difference_as_percent_of_the_mean_size": 11.3, "mean_absolute_difference_in_changes_between_members_as_percent_of_their_mean_size": 10.5}, "rev-vdW-DF2 against r²SCAN+rVV10": {"on_each_member's_sign": {"agree": 3, "disagree": 0}, "on_each_pair's_order": {"agree": 3, "disagree": 0}, "mean_difference": -0.193, "mean_absolute_difference_as_percent_of_the_mean_size": 15.6, "mean_absolute_difference_in_changes_between_members_as_percent_of_their_mean_size": 16.3}, "RPBE against r²SCAN+rVV10": {"on_each_member's_sign": {"agree": 3, "disagree": 0}, "on_each_pair's_order": {"agree": 3, "disagree": 0}, "mean_difference": -0.327, "mean_absolute_difference_as_percent_of_the_mean_size": 26.4, "mean_absolute_difference_in_changes_between_members_as_percent_of_their_mean_size": 21.5}, "CCSD(T) on a cluster against r²SCAN+rVV10": {"on_each_member's_sign": {"agree": 2, "disagree": 0}, "on_each_pair's_order": {"agree": 1, "disagree": 0}, "mean_difference": 0.55, "mean_absolute_difference_as_percent_of_the_mean_size": 31.6, "mean_absolute_difference_in_changes_between_members_as_percent_of_their_mean_size": 19.0}, "ωB97M-V on a cluster against r²SCAN+rVV10": {"on_each_member's_sign": {"agree": 2, "disagree": 0}, "on_each_pair's_order": {"agree": 1, "disagree": 0}, "mean_difference": 0.305, "mean_absolute_difference_as_percent_of_the_mean_size": 17.5, "mean_absolute_difference_in_changes_between_members_as_percent_of_their_mean_size": 16.4}}}, {"quantity": "the largest rise on the whole way from the reactants to the products, any desorption included, in eV", "methods_and_checks": ["Plane-wave PAW DFT on slabs in the DFT code, with no zero-point terms. A learned potential proposed the structures, r²SCAN+rVV10 converged them, and any other method is a single point on those. For five abstractions of H from silanes and germane by H or Br atoms in the gas, whose measured activation energies are 0.03 to 0.22 eV, r²SCAN+rVV10 and HSE06-D3(BJ) gave no barrier, and CCSD(T) on r²SCAN+rVV10's paths was 67% too low, so all missed our mark. The highest step of one atom's removal didn't predict the measured activation energies of eight whole etches of Si and SiO₂, and missed our mark. Three of those, all by halogens or their atoms, had a stage for which no path to a stable product was found, and the other five were off by 0.8 eV on average (about 80%). RPBE has no dispersion term, so can put a state that dispersion binds, as it does a large adsorbed molecule, far too high. The methods' agreement is therefore also counted without it. A value “on a cluster” is a hybrid's on the slab, corrected to the named method on a cluster that is cut from it, and so isn't independent of that hybrid's."], "members": [{"member": "Cl", "note": "Its own record lists a doubt.", "r²SCAN+rVV10": 1.16, "CCSD(T) on a cluster": 1.6, "HSE06-D3(BJ)": 1.45, "rev-vdW-DF2": 1.02, "RPBE": 1.01, "ωB97M-V on a cluster": 1.87}, {"member": "F", "note": "Its own record lists a doubt. A search for the etchant's first reaction there has a record of its own. Its path was found by leading the etchant in along one line, and a free one may react elsewhere first.", "r²SCAN+rVV10": 0.23, "HSE06-D3(BJ)": 0.31, "rev-vdW-DF2": 0.18, "RPBE": 0.17, "ωB97M-V": 0.35}, {"member": "H", "note": "Its own record lists a doubt.", "r²SCAN+rVV10": 2.32, "CCSD(T) on a cluster": 2.98, "HSE06-D3(BJ)": 2.6, "rev-vdW-DF2": 1.93, "RPBE": 1.99, "ωB97M-V on a cluster": 2.74}], "agreement": {"margin": 0.03, "all methods but CCSD(T) on a cluster and RPBE and ωB97M-V on a cluster": {"on_each_member's_sign": {"agree": 3, "disagree": 0}, "on_each_pair's_order": {"agree": 3, "disagree": 0}}, "all methods": {"on_each_member's_sign": {"agree": 3, "disagree": 0}, "on_each_pair's_order": {"agree": 3, "disagree": 0}}, "HSE06-D3(BJ) against r²SCAN+rVV10": {"on_each_member's_sign": {"agree": 3, "disagree": 0}, "on_each_pair's_order": {"agree": 3, "disagree": 0}, "mean_difference": 0.217, "mean_absolute_difference_as_percent_of_the_mean_size": 17.5, "mean_absolute_difference_in_changes_between_members_as_percent_of_their_mean_size": 10.0}, "rev-vdW-DF2 against r²SCAN+rVV10": {"on_each_member's_sign": {"agree": 3, "disagree": 0}, "on_each_pair's_order": {"agree": 3, "disagree": 0}, "mean_difference": -0.193, "mean_absolute_difference_as_percent_of_the_mean_size": 15.6, "mean_absolute_difference_in_changes_between_members_as_percent_of_their_mean_size": 16.3}, "RPBE against r²SCAN+rVV10": {"on_each_member's_sign": {"agree": 3, "disagree": 0}, "on_each_pair's_order": {"agree": 3, "disagree": 0}, "mean_difference": -0.18, "mean_absolute_difference_as_percent_of_the_mean_size": 14.6, "mean_absolute_difference_in_changes_between_members_as_percent_of_their_mean_size": 12.9}, "CCSD(T) on a cluster against r²SCAN+rVV10": {"on_each_member's_sign": {"agree": 2, "disagree": 0}, "on_each_pair's_order": {"agree": 1, "disagree": 0}, "mean_difference": 0.55, "mean_absolute_difference_as_percent_of_the_mean_size": 31.6, "mean_absolute_difference_in_changes_between_members_as_percent_of_their_mean_size": 19.0}, "ωB97M-V on a cluster against r²SCAN+rVV10": {"on_each_member's_sign": {"agree": 2, "disagree": 0}, "on_each_pair's_order": {"agree": 1, "disagree": 0}, "mean_difference": 0.565, "mean_absolute_difference_as_percent_of_the_mean_size": 32.5, "mean_absolute_difference_in_changes_between_members_as_percent_of_their_mean_size": 25.0}}}, {"quantity": "the saddle's energy from the gas, in eV", "methods_and_checks": ["Plane-wave PAW DFT on slabs in the DFT code, with no zero-point terms. A learned potential proposed the structures, r²SCAN+rVV10 converged them, and any other method is a single point on those. For five abstractions of H from silanes and germane by H or Br atoms in the gas, whose measured activation energies are 0.03 to 0.22 eV, r²SCAN+rVV10 and HSE06-D3(BJ) gave no barrier, and CCSD(T) on r²SCAN+rVV10's paths was 67% too low, so all missed our mark. The highest step of one atom's removal didn't predict the measured activation energies of eight whole etches of Si and SiO₂, and missed our mark. Three of those, all by halogens or their atoms, had a stage for which no path to a stable product was found, and the other five were off by 0.8 eV on average (about 80%). RPBE has no dispersion term, so can put a state that dispersion binds, as it does a large adsorbed molecule, far too high. The methods' agreement is therefore also counted without it. A value “on a cluster” is a hybrid's on the slab, corrected to the named method on a cluster that is cut from it, and so isn't independent of that hybrid's."], "members": [{"member": "Cl", "note": "Its own record lists a doubt.", "r²SCAN+rVV10": 0.78, "CCSD(T) on a cluster": 1.41, "HSE06-D3(BJ)": 0.97, "rev-vdW-DF2": 0.65, "RPBE": 1.01, "ωB97M-V on a cluster": 1.13}, {"member": "F", "note": "Its own record lists a doubt. A search for the etchant's first reaction there has a record of its own. Its path was found by leading the etchant in along one line, and a free one may react elsewhere first.", "r²SCAN+rVV10": -0.24, "HSE06-D3(BJ)": 0.13, "rev-vdW-DF2": -0.49, "RPBE": -0.1, "ωB97M-V": 0.17}, {"member": "H", "note": "Its own record lists a doubt.", "r²SCAN+rVV10": 2.21, "CCSD(T) on a cluster": 2.96, "HSE06-D3(BJ)": 2.57, "rev-vdW-DF2": 1.85, "RPBE": 1.99, "ωB97M-V on a cluster": 2.74}], "agreement": {"margin": 0.03, "all methods but CCSD(T) on a cluster and RPBE and ωB97M-V on a cluster": {"on_each_member's_sign": {"agree": 2, "disagree": 1}, "on_each_pair's_order": {"agree": 3, "disagree": 0}}, "all methods": {"on_each_member's_sign": {"agree": 2, "disagree": 1}, "on_each_pair's_order": {"agree": 3, "disagree": 0}}, "HSE06-D3(BJ) against r²SCAN+rVV10": {"on_each_member's_sign": {"agree": 2, "disagree": 1}, "on_each_pair's_order": {"agree": 3, "disagree": 0}, "mean_difference": 0.307, "mean_absolute_difference_as_percent_of_the_mean_size": 28.5, "mean_absolute_difference_in_changes_between_members_as_percent_of_their_mean_size": 7.3}, "rev-vdW-DF2 against r²SCAN+rVV10": {"on_each_member's_sign": {"agree": 3, "disagree": 0}, "on_each_pair's_order": {"agree": 3, "disagree": 0}, "mean_difference": -0.247, "mean_absolute_difference_as_percent_of_the_mean_size": 22.9, "mean_absolute_difference_in_changes_between_members_as_percent_of_their_mean_size": 9.4}, "RPBE against r²SCAN+rVV10": {"on_each_member's_sign": {"agree": 3, "disagree": 0}, "on_each_pair's_order": {"agree": 3, "disagree": 0}, "mean_difference": 0.05, "mean_absolute_difference_as_percent_of_the_mean_size": 18.3, "mean_absolute_difference_in_changes_between_members_as_percent_of_their_mean_size": 18.4}, "CCSD(T) on a cluster against r²SCAN+rVV10": {"on_each_member's_sign": {"agree": 2, "disagree": 0}, "on_each_pair's_order": {"agree": 1, "disagree": 0}, "mean_difference": 0.69, "mean_absolute_difference_as_percent_of_the_mean_size": 46.2, "mean_absolute_difference_in_changes_between_members_as_percent_of_their_mean_size": 8.4}, "ωB97M-V on a cluster against r²SCAN+rVV10": {"on_each_member's_sign": {"agree": 2, "disagree": 0}, "on_each_pair's_order": {"agree": 1, "disagree": 0}, "mean_difference": 0.44, "mean_absolute_difference_as_percent_of_the_mean_size": 29.4, "mean_absolute_difference_in_changes_between_members_as_percent_of_their_mean_size": 12.6}}}, {"quantity": "the adsorption energy, in eV", "methods_and_checks": ["Plane-wave PAW DFT on slabs in the DFT code, with no zero-point terms. A learned potential proposed the structures, r²SCAN+rVV10 converged them, and any other method is a single point on those. For five abstractions of H from silanes and germane by H or Br atoms in the gas, whose measured activation energies are 0.03 to 0.22 eV, r²SCAN+rVV10 and HSE06-D3(BJ) gave no barrier, and CCSD(T) on r²SCAN+rVV10's paths was 67% too low, so all missed our mark. The highest step of one atom's removal didn't predict the measured activation energies of eight whole etches of Si and SiO₂, and missed our mark. Three of those, all by halogens or their atoms, had a stage for which no path to a stable product was found, and the other five were off by 0.8 eV on average (about 80%). RPBE has no dispersion term, so can put a state that dispersion binds, as it does a large adsorbed molecule, far too high. The methods' agreement is therefore also counted without it. A value “on a cluster” is a hybrid's on the slab, corrected to the named method on a cluster that is cut from it, and so isn't independent of that hybrid's."], "members": [{"member": "Cl", "note": "Its own record lists a doubt.", "r²SCAN+rVV10": -0.37, "CCSD(T) on a cluster": -0.19, "HSE06-D3(BJ)": -0.25, "rev-vdW-DF2": -0.37, "RPBE": 0.26, "ωB97M-V on a cluster": -0.24}, {"member": "F", "note": "Its own record lists a doubt. A search for the etchant's first reaction there has a record of its own.", "r²SCAN+rVV10": -0.47, "CCSD(T) on a cluster": -0.01, "HSE06-D3(BJ)": -0.18, "rev-vdW-DF2": -0.67, "RPBE": -0.27, "ωB97M-V": -0.18}, {"member": "H", "note": "Its own record lists a doubt.", "r²SCAN+rVV10": -0.11, "CCSD(T) on a cluster": -0.02, "HSE06-D3(BJ)": -0.03, "rev-vdW-DF2": -0.09, "RPBE": 0.18, "ωB97M-V on a cluster": 0.03}], "agreement": {"margin": 0.03, "all methods but CCSD(T) on a cluster and RPBE and ωB97M-V on a cluster": {"on_each_member's_sign": {"agree": 2, "disagree": 0, "too_close_to_tell": 1}, "on_each_pair's_order": {"agree": 2, "disagree": 1}}, "all methods": {"on_each_member's_sign": {"agree": 0, "disagree": 2, "too_close_to_tell": 1}, "on_each_pair's_order": {"agree": 0, "disagree": 2, "too_close_to_tell": 1}}, "HSE06-D3(BJ) against r²SCAN+rVV10": {"on_each_member's_sign": {"agree": 2, "disagree": 0, "too_close_to_tell": 1}, "on_each_pair's_order": {"agree": 2, "disagree": 1}, "mean_difference": 0.163, "mean_absolute_difference_as_percent_of_the_mean_size": 51.6, "mean_absolute_difference_in_changes_between_members_as_percent_of_their_mean_size": 58.3}, "rev-vdW-DF2 against r²SCAN+rVV10": {"on_each_member's_sign": {"agree": 3, "disagree": 0}, "on_each_pair's_order": {"agree": 3, "disagree": 0}, "mean_difference": -0.06, "mean_absolute_difference_as_percent_of_the_mean_size": 23.2, "mean_absolute_difference_in_changes_between_members_as_percent_of_their_mean_size": 61.1}, "CCSD(T) on a cluster against r²SCAN+rVV10": {"on_each_member's_sign": {"agree": 1, "disagree": 0, "too_close_to_tell": 2}, "on_each_pair's_order": {"agree": 1, "disagree": 1, "too_close_to_tell": 1}, "mean_difference": 0.243, "mean_absolute_difference_as_percent_of_the_mean_size": 76.8, "mean_absolute_difference_in_changes_between_members_as_percent_of_their_mean_size": 102.8}, "RPBE against r²SCAN+rVV10": {"on_each_member's_sign": {"agree": 1, "disagree": 2}, "on_each_pair's_order": {"agree": 2, "disagree": 1}, "mean_difference": 0.373, "mean_absolute_difference_as_percent_of_the_mean_size": 117.9, "mean_absolute_difference_in_changes_between_members_as_percent_of_their_mean_size": 119.4}, "ωB97M-V on a cluster against r²SCAN+rVV10": {"on_each_member's_sign": {"agree": 1, "disagree": 0, "too_close_to_tell": 1}, "on_each_pair's_order": {"agree": 1, "disagree": 0}, "mean_difference": 0.135, "mean_absolute_difference_as_percent_of_the_mean_size": 56.2, "mean_absolute_difference_in_changes_between_members_as_percent_of_their_mean_size": 3.8}}}, {"quantity": "the reaction energy, in eV", "methods_and_checks": ["Plane-wave PAW DFT on slabs in the DFT code, with no zero-point terms. A learned potential proposed the structures, r²SCAN+rVV10 converged them, and any other method is a single point on those. For five abstractions of H from silanes and germane by H or Br atoms in the gas, whose measured activation energies are 0.03 to 0.22 eV, r²SCAN+rVV10 and HSE06-D3(BJ) gave no barrier, and CCSD(T) on r²SCAN+rVV10's paths was 67% too low, so all missed our mark. The highest step of one atom's removal didn't predict the measured activation energies of eight whole etches of Si and SiO₂, and missed our mark. Three of those, all by halogens or their atoms, had a stage for which no path to a stable product was found, and the other five were off by 0.8 eV on average (about 80%). RPBE has no dispersion term, so can put a state that dispersion binds, as it does a large adsorbed molecule, far too high. The methods' agreement is therefore also counted without it. A value “on a cluster” is a hybrid's on the slab, corrected to the named method on a cluster that is cut from it, and so isn't independent of that hybrid's."], "members": [{"member": "Cl", "note": "Its own record lists a doubt. It's to the lowest product found, which is at another bond or site than the path. The path's own is +0.76 eV in r²SCAN+rVV10.", "r²SCAN+rVV10": 0.17, "CCSD(T) on a cluster": 0.47, "HSE06-D3(BJ)": 0.17, "rev-vdW-DF2": 0.17, "RPBE": -0.08, "ωB97M-V on a cluster": 0.28}, {"member": "F", "note": "Its own record lists a doubt. A search for the etchant's first reaction there has a record of its own.", "r²SCAN+rVV10": -1.8, "CCSD(T) on a cluster": -1.59, "HSE06-D3(BJ)": -1.69, "rev-vdW-DF2": -1.95, "RPBE": -2.05, "ωB97M-V": -1.63}, {"member": "H", "note": "Its own record lists a doubt.", "r²SCAN+rVV10": 0.98, "CCSD(T) on a cluster": 1.13, "HSE06-D3(BJ)": 0.99, "rev-vdW-DF2": 0.81, "RPBE": 0.51, "ωB97M-V on a cluster": 1.04}], "agreement": {"margin": 0.03, "all methods but CCSD(T) on a cluster and RPBE and ωB97M-V on a cluster": {"on_each_member's_sign": {"agree": 3, "disagree": 0}, "on_each_pair's_order": {"agree": 3, "disagree": 0}}, "all methods": {"on_each_member's_sign": {"agree": 2, "disagree": 1}, "on_each_pair's_order": {"agree": 3, "disagree": 0}}, "HSE06-D3(BJ) against r²SCAN+rVV10": {"on_each_member's_sign": {"agree": 3, "disagree": 0}, "on_each_pair's_order": {"agree": 3, "disagree": 0}, "mean_difference": 0.04, "mean_absolute_difference_as_percent_of_the_mean_size": 4.1, "mean_absolute_difference_in_changes_between_members_as_percent_of_their_mean_size": 4.0}, "rev-vdW-DF2 against r²SCAN+rVV10": {"on_each_member's_sign": {"agree": 3, "disagree": 0}, "on_each_pair's_order": {"agree": 3, "disagree": 0}, "mean_difference": -0.107, "mean_absolute_difference_as_percent_of_the_mean_size": 10.8, "mean_absolute_difference_in_changes_between_members_as_percent_of_their_mean_size": 6.1}, "CCSD(T) on a cluster against r²SCAN+rVV10": {"on_each_member's_sign": {"agree": 3, "disagree": 0}, "on_each_pair's_order": {"agree": 3, "disagree": 0}, "mean_difference": 0.22, "mean_absolute_difference_as_percent_of_the_mean_size": 22.4, "mean_absolute_difference_in_changes_between_members_as_percent_of_their_mean_size": 5.4}, "RPBE against r²SCAN+rVV10": {"on_each_member's_sign": {"agree": 2, "disagree": 1}, "on_each_pair's_order": {"agree": 3, "disagree": 0}, "mean_difference": -0.323, "mean_absolute_difference_as_percent_of_the_mean_size": 32.9, "mean_absolute_difference_in_changes_between_members_as_percent_of_their_mean_size": 7.9}, "ωB97M-V on a cluster against r²SCAN+rVV10": {"on_each_member's_sign": {"agree": 2, "disagree": 0}, "on_each_pair's_order": {"agree": 1, "disagree": 0}, "mean_difference": 0.085, "mean_absolute_difference_as_percent_of_the_mean_size": 14.8, "mean_absolute_difference_in_changes_between_members_as_percent_of_their_mean_size": 6.2}}}]}